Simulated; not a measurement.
{"formula": "Bi2Se2Cl7", "space_group": "P4/n", "property": "band gap", "method": {"name": "HSE06, without phonons or spin–orbit coupling, but for the values that name the coupling", "program": "dft", "known_error": "In our tests on 150 semiconductors to which it gave 1 to 4 eV, HSE06 missed the measured gap by 0.3 eV on average, and was up to about 1 eV too narrow in ionic ones."}, "notes": ["The change that spin–orbit coupling makes to the gap is from HSE06 made self-consistent with it."], "values": {"band_gap_eV": 2.19, "gap_type": "indirect", "valence_top_at": "M", "conduction_bottom_at": "Z", "least_direct_gap_eV": 2.25, "least_direct_gap_at": "Z", "band_gap_with_spin_orbit_eV": 2.15, "least_direct_gap_with_spin_orbit_eV": 2.2}, "structure": {"origin_choice": 2, "cell": {"a": 10.79, "c": 9.847}, "sites": [["Bi", "8g", 0.0195, 0.6435, 0.1546], ["Se", "8g", 0.1191, 0.3263, 0.4124], ["Cl", "2a", 0.25, 0.75, 0], ["Cl", "2c", 0.25, 0.25, 0.8068], ["Cl", "8g", 0.0234, 0.8837, 0.2806], ["Cl", "8g", 0.0521, 0.1433, 0.0648], ["Cl", "8g", 0.1114, 0.8469, 0.6302]], "relaxed_in": "r²SCAN+rVV10", "starting_structure": "a calculated one from the Materials Project"}, "ground_state": {"method": "r²SCAN+rVV10", "program": "dft", "energy_above_hull_meV_per_atom": 0, "band_gap_eV": 1.65, "band_gap_with_spin_orbit_eV": 1.62, "magnetic_order": "none"}, "run_times": {"this_property": ["HSE06 single point with band energies, 2 runs (44 atoms, 4 k-points): 37 s (bands at 2 k-points) and 43 s (bands at 5 k-points) on 32 vCPUs.", "HSE06+SOC single point with band energies (44 atoms, 4 k-points, bands at 2 k-points): 4.3 min on 32 vCPUs (Intel Xeon).", "Together these used 3.0 vCPU-hours."]}}